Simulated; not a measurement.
{"formula": "TlAgZnF6", "space_group": "P-31c", "property": "effective masses", "method": {"name": "r²SCAN without spin–orbit coupling or phonons, as the bare bands' conductivity masses, averaged over each edge's carriers at 300 K", "program": "The DFT code and BoltzTraP2 26.3.1"}, "notes": ["A carrier's mass is the harmonic mean over directions.", "The distance to the next band is the least at one k-point, among the states within 0.1 eV of the edge.", "Spin–orbit coupling on its heavy atoms can change the masses markedly.", "Spin–orbit coupling splits a degenerate valence top, and can make the holes' density-of-states mass lighter.", "The remaining notes are on the crystal's structure and ground state.", "r²SCAN puts Cu's and Ag's filled d levels too high, so such a compound's gap is typically 1 to 2 eV too narrow, and can close."], "caution": "Some of these results are doubtful; see the notes after them.", "values": {"electron_mass_mₑ": 0.58, "electron_masses_by_direction_mₑ": {"in the ab plane": 0.55, "along c": 0.65}, "electron_density_of_states_mass_mₑ": 0.57, "effective_density_of_conduction_states_at_300_K_per_cm3": 1.1e+19, "conduction_bottom_at": "Γ", "distance_to_the_next_conduction_band_eV": 0.89, "hole_mass_mₑ": 5.1, "hole_masses_by_direction_mₑ": {"in the ab plane": 5.2, "along c": 4.9}, "hole_density_of_states_mass_mₑ": 16, "effective_density_of_valence_states_at_300_K_per_cm3": 1.7e+21, "valence_top_at": "Γ", "distance_to_the_next_valence_band_eV": 0.0}, "structure": {"cell": {"a": 5.641, "c": 9.752}, "sites": [["Tl", "2c", "1/3", "2/3", 0.25], ["Ag", "2b", 0, 0, 0], ["Zn", "2d", "2/3", "1/3", 0.25], ["F", "12i", 0.0198, 0.3742, 0.6372]], "relaxed_in": "r²SCAN", "starting_structure": "a calculated one from the Alexandria database"}, "ground_state": {"method": "r²SCAN", "program": "dft", "energy_above_hull_meV_per_atom": 44, "magnetic_order": "none"}, "notes_on_the_results": {"notes": ["Two bands meet at the valence top, to within 5 meV.", "The gap of these bands, 0.85 eV, is well under HSE06's with spin–orbit coupling, 2.22, so their edges may be other states than the real ones, or have other shapes."], "on_the_method": {"known_error": "We have no test on bands as narrow as its holes', whose masses depend strongly on the functional, and whose real carriers often hop as small polarons."}}, "run_times": {"this_property": ["r²SCAN single point with band energies, 5 runs (18 atoms, 144 k-points): from 5 s (bands at 40 k-points) to 22 s (bands at 320 k-points) on 16 vCPUs, summing to 59 s.", "BoltzTraP2, band interpolation and Boltzmann transport (18 atoms, 5 bands, 365 irreducible k-points): 5 s on 4 vCPUs (AMD EPYC).", "Together these used 16 vCPU-minutes."]}}